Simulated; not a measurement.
{"formula": "Ba3CrZr2O9", "space_group": "C2/m", "property": "Bader charges", "method": {"name": "r²SCAN+U (U = 1 eV on Cr), with Bader's analysis of the density", "program": "our DFT code", "known_error": "In our tests on over 100 crystals, our DFT code's and VASP's mean charges of an element differed by 0.01 e in the median, and by about 0.3 e at most, in perchlorates, where our DFT code's match a calculation with all the electrons."}, "notes": ["Sites are numbered by element in the order of the structure's list, and are given only where an element's atoms differ by 0.05 e or more.", "A Bader charge is not an oxidation state: in a salt it's usually smaller, and in an alloy it also counts how the atoms share the space.", "Our own script averages the atoms' charges, and gives any maximum of the density on a bond between two like atoms of a non-metal or metalloid to those atoms.", "The remaining notes are on the crystal's structure and ground state.", "r²SCAN+U can choose the wrong magnetic order, or give one to a crystal that really has none.", "With a U, an order of the d orbitals can distort a crystal far more than it really does."], "structure": {"cell": {"a": 10.088, "b": 5.779, "c": 7.115, "beta": 90.6}, "sites": [["Ba", "2a", 0, 0, 0], ["Ba", "4i", 0.3329, 0, 0.6635], ["Cr", "2c", 0, 0, 0.5], ["Zr", "4i", 0.3328, 0, 0.1752], ["O", "2b", 0, 0.5, 0], ["O", "4e", 0.25, 0.25, 0], ["O", "4i", 0.1642, 0, 0.3407], ["O", "8j", 0.0775, 0.2366, 0.6567]], "relaxed_in": "r²SCAN+U (U = 1 eV on Cr)", "starting_structure": "a calculated one from the Alexandria database"}, "values": {"mean_charges_e": {"Ba": 1.57, "Cr": 2.1, "Zr": 2.61, "O": -1.34}, "charges_of_unlike_sites_e": {"O1": -1.4, "O2": -1.39, "O3": -1.34, "O4": -1.3}, "mean_basin_volumes_Å3": {"Ba": 21.4, "Cr": 7.0, "Zr": 9.9, "O": 12.9}}, "ground_state": {"method": "r²SCAN+U", "program": "our DFT code", "energy_above_hull_meV_per_atom": 34, "magnetic_order": "antiferromagnetic"}, "notes_on_the_results": {"notes": ["The remaining notes are on the crystal's structure and ground state.", "The crystal's relaxation began in space group P-3m1 with 15 atoms in the primitive cell, and didn't keep that symmetry.", "In our tests on oxides of tetravalent or pentavalent Cr, so narrow a gap in r²SCAN with a U was typically a quarter of HSE06's. So it may be several times too narrow, though the only one that we could set against measurement was too wide."]}, "run_times": {"this_property": ["Our DFT code, r²SCAN+U single point with Bader charges (30 atoms, 120 k-points, spin-polarised): 51 s on 16 vCPUs (AMD EPYC)."]}}